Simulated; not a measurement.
{"step": "Ru(acac)2(CO)2* → Ru(acac)2(CO)* + CO*", "covered_by": "CO*, 9 in the cell, or 5.7 a nm²", "abbreviations": {"acac": "acetylacetonate, C5H7O2"}, "face": "Ru(0001)", "about": "Part of a network of reactions for the thermal atomic layer deposition of Ru on itself. The slab was cut from the crystal at rev-vdW-DF2's lattice (a = 2.711, c = 4.276 Å), and is 6.4 Å thick, with its lowest 50% of atoms held. In rev-vdW-DF2's tests of this slab with Cl, CO and an adatom, a finer k-mesh than the energies' moved an energy of adsorption by up to 0.01 eV (0.5%), a wider cell (where the site was the same) by 0.01 eV (0.6%), and more held layers by 0.07 eV (3.3%), where the percentages are of those energies' mean size.", "method": "Plane-wave PAW DFT in our DFT code. rev-vdW-DF2 made the structures and vibrations, from starts that learned potentials proposed, and r²SCAN+rVV10, optB88-vdW and RPBE are single points on those structures. optB88-vdW is close kin to rev-vdW-DF2, so their agreement shows little. RPBE has no dispersion, so it binds large fragments too weakly, to the slab and to each other. A star marks what is adsorbed. Energies are electronic, with no zero-point energy unless they say so. PET-MAD ran with D3 dispersion. The slab is Ru100, with its lowest 50 atoms held, in a cell of 1.59 nm² by 27.5 Å, with a dipole correction. Its k-mesh is 2×2 shifted for structures and 3×3 shifted for energies, which are extrapolated from a Gaussian smearing of 0.2 eV. Each energy had a search for lower electronic states. rev-vdW-DF2's also tested for a magnet, and the other methods have spin only where it found one. In a bond or a structure the slab's atoms are marked (s) and the layer's (l), and z is from the slab's highest atom under the layer alone. Atoms count as bonded within 1.22 times the sum of their covalent radii plus 0.1 Å, and hollows of different stacking aren't told apart. Wavenumbers are with the slab held still, so by the reduced mass the stretch of a bond to one of its atoms is too low, by up to about half where that atom is much the lighter. The layer is held still too, so the stretch of a heavy atom's bond to one of its light atoms can be several times too low. The layer's copies are spectators, and whatever the equation names is added to them. Every structure has that same count, which stay whole on the slab but are arranged anew, and its energy is taken against the layer alone, as its own search arranged it, which needn't be the lowest way. What is added can squeeze the spectators into the rest of a small cell, which can cost more than on a wide face at this coverage. Only a metal atom that is added, bare or in a complex, may bond to spectators, and not if one of its ligands is their like. Any other bond to one counts as another species, and so as another step. Whether such a layer would form, or last at a process's temperature, isn't tested here. Each reactant and product is at its lowest found, in a cell of its own with the whole layer. But Ru(acac)2(CO)2* was sought by landing the free molecule, so a lower form may lie behind a barrier. A path may pass through such a form, and the values still count from the given one.", "the_layer_alone_in_rev-vdW-DF2": {"copies_by_their_bonds": {"C to 1 Ru": 8, "C to 3 Ru": 1}}, "search": "The learned potential PET-MAD began 18 scans and 40 guesses with the bonds half made, tried tops in 64 further arrangements of the spectators, and refined the lowest. DFT tried 3 of its lowest paths, and a lower one may exist. Moves between sites, of the spectators too, are taken to be faster than the step.", "known_errors": ["Against 15 barriers of small molecules on Ru, Rh, Ir and NiAl, derived from measurements (three are those of functionals that match molecular beams, one of them RPBE), the mean absolute error was 0.41 eV (46% of the mean size) in rev-vdW-DF2, 0.50 (55%) in r²SCAN+rVV10, 0.35 (39%) in optB88-vdW and 0.16 (18%) in RPBE. On average rev-vdW-DF2 put the 7 from the gas 0.56 eV (77%) too low, the 5 splittings on the surface 0.29 eV (31%) too low and the 3 recombinations 0.28 eV (22%) too high. In rev-vdW-DF2, 29 differences between them of over 0.2 eV (0.87 on average) were 58% off, and 86% had the right sign. So rev-vdW-DF2 missed our pass mark (0.2 eV and 25%, with differences under 50% off and 85% right in sign). RPBE met it. Trends between faces are barely tested. No measured case had a halogen, a precursor or a large ligand, or was on Mo or a silicide.", "In all 26 whole reactions that were checked against tabulated enthalpies (of metal halides, carbonyls and RuO₄), all four methods put the way from the gaseous precursor to the film too far uphill, by a mean 1.6 to 1.9 eV a molecule (47% to 57% of the mean size). Their spread doesn't show this error, and how it's shared among the steps is unknown.", "That check is of clean faces. Among spectators only two values were checked, water's binding among O on Ru and CO's barrier to burning among O on Rh (with 0.44 of a layer, against the measured 0.5), and the mean absolute error was 0.18 eV (20% of the mean size) in rev-vdW-DF2, 0.33 (37%) in r²SCAN+rVV10, 0.18 (21%) in optB88-vdW and 0.27 (30%) in RPBE. These are too few for a pass.", "A lower arrangement may exist. A fragment that is no step's reactant has seldom had such a start.", "Of 161 random states and tops on covered faces, a search twice as long from another seed found one lower by over 0.1 eV for 29 (18%), by 1.12 eV at most, and only a higher one for 25. It found one for 1 of the 2 that had none.", "In 14 random cases with no spin in the narrower cells, VASP's r²SCAN+rVV10 gave the saddles' heights over their two ends within 0.008 eV of this program's on average (1.0% of their mean size), and 0.04 eV at worst."], "outcome": "The top is a saddle that was converged on DFT's forces, with a negative curvature along its mode. DFT relaxations from its two sides gave the structures before and after it. Those could stop at 0.05 eV/Å, so either may be a shelf and no true minimum.", "top_above_the_reactants_eV": {"clean": {"rev-vdW-DF2": 0.1, "r²SCAN+rVV10": 0.24, "optB88-vdW": 0.02, "RPBE": 0.04}}, "top_above_the_free_molecule_eV": {"covered": {"rev-vdW-DF2": -2.61, "r²SCAN+rVV10": -3.29, "optB88-vdW": -2.37, "RPBE": 2.38, "range": "5.67 eV, 213% of their mean size (0.92 eV without RPBE)", "signs": "differ, but only by RPBE's"}, "clean": {"rev-vdW-DF2": -2.78, "r²SCAN+rVV10": -3.46, "optB88-vdW": -2.74, "RPBE": 0.56}}, "rise_of_the_top_from_the_clean_face_eV": {"rev-vdW-DF2": 0.17, "r²SCAN+rVV10": 0.17, "optB88-vdW": 0.37, "RPBE": 1.82, "range": "1.65 eV, 261% of their mean size (0.20 eV without RPBE)", "signs": "agree"}, "rates": {"about": "By transition-state theory, at kT/h over the highest in free energy of the top and the two sides, with no tunnelling, diffusion or count of equivalent paths. Where two fragments meet, a constant is per site, and is to be multiplied by both coverages. The adsorbate's atoms vibrate harmonically on a rigid slab, with imaginary modes and those under 50 cm⁻¹ raised to that, which understates the entropy of what is loosely bound. They leave out the layer's own vibrations and the entropy of its arrangements. The products apart have no energy here, so no rise to them is counted.", "°C": [200, 300, 400], "forward": {"rev-vdW-DF2_zero_point_change_to_the_top_eV": -0.01, "rev-vdW-DF2_prefactor_over_the_top_at_300_°C_per_s": "1.5e+13", "log10_rate_constant_per_s": {"rev-vdW-DF2": [9.6, 10.3, 10.7], "r²SCAN+rVV10": [10.4, 11.0, 11.3], "optB88-vdW": [10.2, 10.8, 11.2], "RPBE": [9.6, 10.3, 10.7], "range": [0.8, 0.7, 0.6], "range_without_RPBE": [0.8, 0.7, 0.6]}}, "from_the_gas": {"about": "Of an ideal gas that is trapped at every collision, and then either leaves or takes this step, on 15 sites a nm². It assumes a free way to where the path begins, which may be a ready hole in the layer, so the real chance may be orders of magnitude lower.", "collisions_per_site_and_s_at_10_Pa": [4300.0, 3900.0, 3600.0], "log10_chance_per_collision_if_the_way_in_is_free": {"rev-vdW-DF2": [0.0, 0.0, 0.0], "r²SCAN+rVV10": [0.0, 0.0, 0.0], "optB88-vdW": [0.0, 0.0, 0.0], "RPBE": [-33.8, -29.4, -26.3], "range": [33.8, 29.4, 26.3], "range_without_RPBE": [0.0, 0.0, 0.0]}}}, "in_rev-vdW-DF2": {"apart": {"Ru(acac)2(CO)2*": "Ru to 1 Ru; H to 1 Ru (×2); O to 1 Ru (×3); C to 1 Ru (×2)"}, "along_the_path": {"before": {"eV_against_the_top_on_the_structures_mesh": -0.2, "parting_Ru1–C32_Å": 2.1, "bonded": "Ru to 1 Ru; H to 1 Ru (×2); O to 1 Ru (×3); C to 1 Ru; C to 2 Ru"}, "top": {"eV_against_the_top_on_the_structures_mesh": 0.0, "parting_Ru1–C32_Å": 2.6, "bonded": "Ru to 1 Ru; H to 1 Ru (×2); O to 1 Ru (×2); C to 1 Ru (×2); C to 3 Ru"}, "after": {"eV_against_the_top_on_the_structures_mesh": -0.5, "parting_Ru1–C32_Å": 4.4, "bonded": "Ru to 3 Ru; O to 1 Ru (×2); C to 1 Ru (×2); C to 3 Ru"}}, "at_the_top": {"bonds_to_the_slab_Å": {"Ru1–Ru(s)": [2.88], "H5–Ru(s)": [1.95], "O7–Ru(s)": [2.11], "C8–Ru(s)": [2.22], "C10–Ru(s)": [2.53], "H12–Ru(s)": [2.0], "O15–Ru(s)": [2.08], "C32–Ru(s)": [1.91, 2.44, 2.48]}, "own_bonds_Å": {"C2–H5": 1.16, "C2–C6": 1.49, "Ru1–O7": 2.1, "C6–O7": 1.34, "C6–C8": 1.43, "C8–C10": 1.43, "C10–C11": 1.5, "Ru1–O15": 2.13, "C10–O15": 1.34, "C16–C20": 1.5, "Ru1–O21": 2.04, "C20–O21": 1.29, "C20–C22": 1.4, "C22–C24": 1.41, "C24–C25": 1.5, "Ru1–O29": 2.02, "C24–O29": 1.28, "Ru1–C30": 1.84, "C30–O31": 1.16, "C32–O33": 1.19}, "bader_charge_e": -0.52, "bader_charges_e": {"Ru1": 1.19, "C2": -0.04, "C6": 0.56, "O7": -1.06, "C8": -0.1, "C10": 0.55, "C11": -0.02, "O15": -1.08, "C16": 0.03, "C20": 0.71, "O21": -1.06, "C22": -0.04, "C24": 0.74, "C25": 0.02, "O29": -1.07, "C30": 0.95, "O31": -1.09, "C32": 0.66, "O33": -1.08}, "work_function_eV": {"the_layer_alone": 6.2, "with_it": 5.11}, "wavenumbers_cm-1": "160i 37 45 51 58 70 86 92 96 100 108 117 122 173 175 190 204 212 225 235 242 255 258 262 274 297 302 315 326 353 387 415 422 430 434 452 508 513 527 542 557 572 590 614 640 650 676 783 835 885 888 926 941 947 963 983 998 1001 1011 1016 1019 1126 1189 1205 1246 1256 1267 1319 1327 1345 1350 1376 1382 1386 1415 1419 1421 1442 1445 1467 1474 1508 1528 1720 1978 2310 2488 2939 2950 2956 2956 3009 3013 3052 3059 3059 3063 3069 3118", "to_the_nearest_spectators_Å": ["H9–O(l) 2.20", "H4–O(l) 2.56", "H5–C(l) 2.75"], "structure_Å": "Ru1 0.00 0.00 2.67; C2 4.21 0.55 2.51; H3 3.92 1.32 3.26; H4 5.00 -0.11 2.90; H5 4.70 1.25 1.73; C6 2.98 -0.18 2.08; O7 1.89 0.59 1.99; C8 2.95 -1.61 2.17; H9 3.84 -2.08 2.59; C10 1.79 -2.43 2.06; C11 1.86 -3.85 2.52; H12 1.41 -4.62 1.82; H13 1.20 -3.97 3.39; H14 2.89 -4.16 2.76; O15 0.54 -1.93 1.95; C16 1.41 -1.62 6.40; H17 1.82 -0.69 6.82; H18 2.25 -2.20 6.01; H19 0.92 -2.19 7.20; C20 0.45 -1.28 5.29; O21 1.02 -0.69 4.29; C22 -0.90 -1.63 5.39; H23 -1.21 -2.13 6.30; C24 -1.89 -1.45 4.40; C25 -3.28 -1.96 4.63; H26 -3.55 -2.69 3.85; H27 -3.40 -2.43 5.61; H28 -3.99 -1.12 4.53; O29 -1.71 -0.88 3.27; C30 -0.34 1.56 3.57; O31 -0.53 2.47 4.26; C32 -2.06 1.12 1.55; O33 -2.86 1.48 2.36; Ru(s) -1.04 0.55 0.04; Ru(s) 4.39 0.59 -0.08; Ru(s) 1.67 0.59 -0.11; Ru(s) 3.04 -1.79 -0.04; Ru(s) 1.70 -4.16 -0.10; Ru(s) 0.31 -1.80 -0.12; Ru(s) -3.73 0.53 -0.12; Ru(s) -2.36 2.91 -0.13; O(l) 5.54 -3.48 2.54; O(l) 7.34 -1.07 2.54; C(l) 7.36 1.93 1.52"}}, "notes": ["The two faces' tops are bound in unlike ways, so their difference includes a change of path.", "In RPBE the reactant lies above the free molecule at this structure, so barriers and rates from that state mean little there."], "doubts": ["The barrier to getting through the layer from the gas has no estimate here, and may be what limits this step."], "run_times": ["a search for a fragment's layers with the learned potential PET-MAD (162 atoms): 6,387 s on 16 vCPUs (Intel Xeon).", "anneals by molecular dynamics, and relaxations with a learned potential, and not DFT (118 atoms): 121 s on one shared H100.", "relaxations with a learned potential, and not DFT (118 atoms): 3 s on one shared H100.", "rev-vdW-DF2 relaxation of a slab in our DFT code, 4 runs (118 atoms): 277 to 931 s each on 16 vCPUs (AMD EPYC, Intel Xeon).", "rev-vdW-DF2 single point on a slab in our DFT code, with a search for lower electronic states, 3 runs (118 atoms): 133 to 1,641 s each on 16 vCPUs (AMD EPYC, Intel Xeon).", "a search for a fragment's poses with the learned potential PET-MAD (133 atoms): 1,183 s on 16 vCPUs (AMD EPYC).", "a search for a step's saddles with the learned potential PET-MAD, 2 runs (133 to 151 atoms): 1,164 to 2,753 s each on 16 vCPUs (AMD EPYC).", "a search for a fragment's poses among spectators with the learned potential PET-MAD (151 atoms): 674 s on 16 vCPUs (AMD EPYC).", "rev-vdW-DF2 search for a saddle and its ends in our DFT code, with the learned potential PET-MAD choosing the steps (151 atoms): 3,606 s on 16 vCPUs (Intel Xeon).", "r²SCAN+rVV10 single point on a slab in our DFT code, with a search for lower electronic states, 2 runs (118 to 151 atoms): 658 to 1,698 s each on 16 vCPUs (Intel Xeon).", "optB88-vdW single point on a slab in our DFT code, with a search for lower electronic states, 2 runs (118 to 151 atoms): 198 to 309 s each on 16 vCPUs (AMD EPYC, Intel Xeon).", "RPBE single point on a slab in our DFT code, with a search for lower electronic states, 2 runs (118 to 151 atoms): 111 to 296 s each on 16 vCPUs (AMD EPYC, Intel Xeon).", "a run of our DFT code that needed more memory (151 atoms): 810 s on 16 vCPUs (Intel Xeon).", "rev-vdW-DF2 single point on a slab in our DFT code, with a search for lower electronic states (151 atoms): 613 s on 32 vCPUs (AMD EPYC).", "rev-vdW-DF2 force constants of an adsorbate by finite differences in our DFT code, 6 runs (151 atoms): 1,318 to 3,632 s each on 16 vCPUs (AMD EPYC, Intel Xeon)."]}